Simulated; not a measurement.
{"formula": "Na3ThBr7", "space_group": "Cm", "property": "electric field gradients and quadrupole couplings", "method": {"name": "r²SCAN+rVV10", "program": "dft", "known_error": "In our tests on 74 crystals, 83 quadrupole couplings of various elements lay typically 10% from the measured ones, and within 25% four times in five, though small ones can be far off."}, "notes": ["The gradients are for atoms at rest. Vzz is the tensor's principal value of largest size. A coupling is the size of eQVzz/h, for the isotope's tabulated quadrupole moment Q (Stone, IAEA, INDC(NDS)-0833, 2021). A site's number counts its element's sites in the structure's order.", "Spin–orbit coupling is left out, which can move the gradients at and beside Th. In our tests it moved some heavy elements' by next to nothing, and Bi's in Bi₂Se₃ by over half.", "We haven't compared a gradient at Th with measurement, so the known error doesn't cover it.", "The remaining notes are on the crystal's structure and ground state.", "The gap of a halide in r²SCAN+rVV10 is typically 25 to 35% too narrow, by our tests.", "With spin–orbit coupling a gap in r²SCAN+rVV10 is usually too narrow, so it needn't be nearer the real one than the gap without."], "structure": {"cell": {"a": 12.18, "b": 8.691, "c": 7.85, "beta": 118.16}, "sites": [["Na", "2a", 0, 0, 0], ["Na", "4b", 0.0196, 0.2814, 0.4563], ["Th", "2a", 0.6192, 0, 0.0397], ["Br", "2a", 0.4168, 0, 0.1426], ["Br", "2a", 0.7043, 0, 0.7455], ["Br", "2a", 0.8989, 0, 0.2672], ["Br", "4b", 0.1828, 0.2274, 0.2807], ["Br", "4b", 0.4576, 0.2274, 0.765]], "relaxed_in": "r²SCAN+rVV10", "starting_structure": "a calculated one from the Alexandria database"}, "values": {"sites": {"Na1": {"Vzz_1e21_V_per_m2": 0.5, "asymmetry": 0.22, "isotope": "23Na", "quadrupole_coupling_size_MHz": 1.25, "highest_NQR_line_MHz": 0.632}, "Na2": {"Vzz_1e21_V_per_m2": 0.68, "asymmetry": 0.71, "isotope": "23Na", "quadrupole_coupling_size_MHz": 1.7, "highest_NQR_line_MHz": 0.919}, "Th": {"Vzz_1e21_V_per_m2": 4.7, "asymmetry": 0.13, "isotope": "229Th", "quadrupole_coupling_size_MHz": 353, "highest_NQR_line_MHz": 106}, "Br1": {"Vzz_1e21_V_per_m2": 9.53, "asymmetry": 0.54, "Vzz_axis": "towards a neighbouring Th", "isotope": "79Br", "quadrupole_coupling_size_MHz": 71.2, "highest_NQR_line_MHz": 37.3}, "Br2": {"Vzz_1e21_V_per_m2": 9.08, "asymmetry": 0.19, "Vzz_axis": "towards a neighbouring Th", "isotope": "79Br", "quadrupole_coupling_size_MHz": 67.8, "highest_NQR_line_MHz": 34.1}, "Br3": {"Vzz_1e21_V_per_m2": 11.3, "asymmetry": 0.17, "Vzz_axis": "towards a neighbouring Th", "isotope": "79Br", "quadrupole_coupling_size_MHz": 84.3, "highest_NQR_line_MHz": 42.4}, "Br4": {"Vzz_1e21_V_per_m2": 8.89, "asymmetry": 0.7, "Vzz_axis": "towards a neighbouring Th", "isotope": "79Br", "quadrupole_coupling_size_MHz": 66.4, "highest_NQR_line_MHz": 35.8}, "Br5": {"Vzz_1e21_V_per_m2": 9.21, "asymmetry": 0.26, "Vzz_axis": "towards a neighbouring Th", "isotope": "79Br", "quadrupole_coupling_size_MHz": 68.8, "highest_NQR_line_MHz": 34.8}}}, "ground_state": {"method": "r²SCAN+rVV10", "program": "dft", "energy_above_hull_meV_per_atom": 57, "magnetic_order": "none"}, "notes_on_the_results": {"notes": ["By Löwdin's projections, Br1's p orbital along the axis of Vzz holds 1.74 electrons, and the two across it 1.88 each on average; Br3's p orbital along the axis of Vzz holds 1.77 electrons, and the two across it 1.90 each on average; Br5's p orbital along the axis of Vzz holds 1.74 electrons, and the two across it 1.88 each on average. These counts move charge from anions to cations, so they compare only between sites with like neighbours, and to about 0.03 electron. In our tests an imbalance of under 0.2 electron followed the gradient poorly."]}, "run_times": {"this_property": ["r²SCAN+rVV10 single point with electric field gradients (11 atoms, 5×5×5 k-mesh): 14 s on 16 vCPUs (Intel Xeon).", "r²SCAN+rVV10 single point (11 atoms, 5×5×5 k-mesh): 17 s on 16 vCPUs (Intel Xeon).", "Together these used 8.3 vCPU-minutes."]}}